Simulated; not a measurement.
{"formula": "CaO", "space_group": "Fm-3m", "property": "the band gap in LAK, TASK, mTASK or HLE17, semilocal stand-ins for a hybrid", "method": {"name": "a meta-GGA made for gaps, starting from the crystal as relaxed in r²SCAN", "program": "VASP 6.6.1", "settings": {"functional": "mTASK"}, "run_in": "mTASK", "in_general": "Each meta-GGA is self-consistent on the ground state's structure and magnetic order, without spin–orbit coupling. In our tests against measured gaps, mean errors for s–p semiconductors and wide-gap insulators were: TASK +0.1 and −0.5 eV, mTASK +0.4 and +0.5, LAK −0.2 and −2.4, HLE17 −0.3 and −1.7, and r²SCAN −0.6 and −2.5. All were low for oxides with empty d shells, and TASK averaged −0.7 in oxides and fluorides. VASP gives the levels, and our own scripts find the band edges. Any check in GPAW calls Libxc through a wrapper of our own for LAK and HLE17, and makes some of its PAW files afresh."}, "structure": {"cell": {"a": 4.795}, "sites": [["Ca", "4a", 0, 0, 0], ["O", "4b", 0.5, 0.5, 0.5]], "relaxed_in": "r²SCAN", "starting_structure": "a measured one from the Crystallography Open Database"}, "values": {"band_gap_in_mTASK_in_eV": 5.78, "excess_of_the_least_direct_gap_over_the_band_gap_in_mTASK_in_eV": 0.37}, "notes_on_the_results": {"notes": ["Band gap in mTASK, by VASP, on the structure that r²SCAN gave: 5.78 eV, indirect, from Γ to X. The least direct gap is 6.15 eV, at X.", "Band gap in r²SCAN itself, by our DFT code in the ground state: 4.20 eV, indirect, from Γ to X."]}, "run_times": {"this_calculation": ["VASP, mTASK ground state and band-edge search (2 atoms, 7×7×7 k-mesh): 29 s on 16 vCPUs (AMD EPYC)."]}}